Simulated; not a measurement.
{"subject": "A step of wet etching: the Si–O bond of Si(OH)₂–O in the ring Si(OH)₂O(Si(OH)₂O)₃, attacked in water by HF with H₃O⁺, with 3 further water molecules", "context": "The cluster is a free molecule that stands for one site of SiO₂, with no lattice to hold it. The etchant is met in acidified HF. Clusters and etchants are crossed systematically, so this needn't be a workable etch, and one step's rate isn't a film's etch rate.", "cluster_smiles": "O[Si]1(O)O[Si](O)(O)O[Si:1](O)(O)[O:2][Si](O)(O)O1", "etchant_smiles": "[FH:3].[OH3+]", "numbered_atoms": "1 is the centre, 2 leaves it, and 3 or an atom like it attacks. Protons on N, O, S and halogens are free to move, so the names are of the starting forms.", "total_charge": 1, "method": {"search": "A learned potential (OrbMol-v2), with a correction for the solvent that we fitted to DFT, searched at random for the complexes, intermediates and saddles, with protons passing directly or by way of the other molecules. It kept only paths on which the named etchant breaks the named bond, though a water may bind the centre too, and which leave the cluster's other bonds whole. So an attack by another of the molecules, on another bond or on a capping group may be faster. Most of that search ran on a quicker network that we taught to copy the potential, which then refined the lowest. All structures are closed shells, so no path by way of radicals, or of the solid's own electrons and holes, was searched.", "structures_and_vibrations": "B3LYP-D4 in PySCF, in a C-PCM continuum of water with SMD's radii (but at least 2 Å for metals), then converged the lowest candidates, followed each saddle downhill to both its ends by relaxations in short steps, and gave the vibrations, by differences of its forces. Its basis is def2-SVP on H to F, and def2-TZVP on heavier atoms without the main groups' f functions, with diffuse functions on N, chalcogens and halogens. Every structure, vibration and energy here is from DFT or beyond. ", "energies": "Final energies are single points by PySCF, in the def2-TZVPD basis with density fitting, in SMD's continuum of water at 25 °C, with SMD18's radii for Br and I and at least 2 Å for each metal. Elements past Kr have def2's scalar-relativistic core potentials, and there is no other relativity, no spin–orbit coupling and no counterpoise correction. The second continuum is C-PCM, with 1.2 times the van der Waals radii (1.32 Å for H, and at least 2.4 Å for metals) and no surface tensions. The values in a vacuum are on the same structures. There most ions with two or more negative charges don't bind their last electrons, which only the basis holds in. CCSD(T) is a composite estimate of its basis limit in a vacuum, with ωB97M-V's solvation energy added: Hartree–Fock in quadruple zeta, MP2's correlation extrapolated from triple and quadruple zeta (both by PySCF), and Psi4's DLPNO-CCSD(T) less its local MP2 in triple zeta, with its normal cut-offs, but for a tight one on pairs and looser ones on triples. The bases are jun-cc-pV(n+d)Z for H, B to F and Al to Cl, cc-pwCVnZ for the d block, and aug-cc-pwCVnZ less its highest diffuse shell for the heavier p block, with core potentials from Cu on. The d block's outer cores and the heavier p block's d shells are correlated, and other cores are frozen. On 14 small reactions of ours, the local approximation was 0.014 eV (0.6% of their mean size) from canonical CCSD(T) on average, and at most 0.04 eV (3%), and bound every complex a little too weakly.", "charges_and_bond_orders": "Charges, Wiberg's bond orders (both in intrinsic atomic orbitals) and frontier levels are ωB97M-V's in SMD. Atoms are numbered by their lines in that point's own structure, and angles are in degrees.", "free_energies": "A free energy adds to each method's energy the zero-point and thermal terms of a rigid rotor and harmonic oscillator, with Grimme's free-rotor entropy for soft modes, at 1 mol/L. Each state is the lowest arrangement that was found for it, with no symmetry number or entropy of conformers, so values are for one bond. Changes of conformer and of hydrogen bonds, the moves of protons away from an intermediate's centre or within the reactants' and products' complexes, and a metal's uptake of water are all taken to be fast.", "barriers_and_rates": "The barrier is the largest rise in free energy along the path, from the separate reactants, their complex, or any intermediate that is reached before that rise's top. B3LYP-D4, with estimated thermal terms, judges which minima off the path are so reached. But where such a minimum seemed deep enough to raise the barrier, and its way in lay within about 30 kJ/mol of that top, ωB97M-V at 25 °C settles it for all methods. Every method's barrier is along the path that is lowest by ωB97M-V, which needn't be its own lowest. Rates are Eyring's, with no tunnelling or recrossing. The continuum is that of pure water at 25 °C at every temperature, which is a rough stand-in for a hot or concentrated bath, and its own entropy is counted in the energy. Bringing molecules together costs a gas's entropy here, so a barrier from the separate reactants probably grows too fast with temperature, by roughly 15 kJ/mol in 100 K, and these rates give no reliable activation energy."}, "known_errors": "These calculations missed their check against measurements, in every method. On 31 measured rates of molecules in water, ωB97M-V's barriers are 13 kJ/mol (17%) off on average, which is over a hundredfold in rate. It orders 49 of 53 clearly different pairs of molecules' rates rightly, but its differences are about as far off as the measured ones are large. Against 19 etch rates of Si, Ge and their compounds, each taken as one site's barrier, it's 27 kJ/mol (30%) off, and orders only 16 of 21 clear pairs rightly, so it doesn't predict selectivities. Its 22 activation energies are 30 kJ/mol (51%) too low on average. No molecule tested an oxidation, fluoride's attack on Si, or any bond of Si or Ge but Si–O, and nothing tested HfO₂, ZrO₂, a low-k film or any III–V compound but AlN. For Si–O bonds, ωB97M-V's barriers are 13 kJ/mol (19%) too high on average for four methylsiloxanes with H₃O⁺ and OH⁻, but 30 (30%) too low against six etch rates of silica. In our own tests, three new searches in place of the one, with an earlier and less thorough way of following them up, moved 102 barriers by 4 kJ/mol (6%) on average, 13 of them by over 10, and by at most 26. Converging and vibrating the structures again in a triple-zeta basis on every atom moved 21 smaller cases' barriers by 1.2 kJ/mol (1.4%) on average, and by at most 4. The forces leave out the grid's response. Adding it, on a finer grid, moved 34 structures' free energies by 0.3 kJ/mol on average (0.4% of a typical barrier), and by at most 3.", "separate_reactants": {"about": "The zero of every level is the cluster alone at 1 mol/L, and the etchant together with its waters at 1 mol/L, each in the continuum. That leaves out the coming together of HF and H₃O⁺ from a dilute bath, whose free energy is +21 kJ/mol by ωB97M-V at 1 mol/L, from three waters round each.", "cluster": {"centre": "Si9", "centre's_charge": 1.97, "centre's_neighbours": [{"atoms": "Si9–O12", "group": "O(Si), which leaves", "length_ang": 1.638, "bond_order": 0.69, "charge": -1.02, "hydrogen_bonds_accepted": 0}, {"atoms": "Si9–O8", "group": "O(Si)", "length_ang": 1.635, "bond_order": 0.7, "charge": -1.02, "hydrogen_bonds_accepted": 0, "angle_from_the_leaving_atom": 107}, {"atoms": "Si9–O10", "group": "OH", "length_ang": 1.62, "bond_order": 0.79, "charge": -0.9, "hydrogen_bonds_accepted": 0, "angle_from_the_leaving_atom": 112}, {"atoms": "Si9–O11", "group": "OH", "length_ang": 1.625, "bond_order": 0.77, "charge": -0.91, "hydrogen_bonds_accepted": 0, "angle_from_the_leaving_atom": 111}], "highest_filled_eV": -11.429, "lowest_empty_eV": 0.392}, "etchant_with_its_waters": {"molecules": "HF + H₃O⁺ + 3 H₂O", "highest_filled_eV": -12.274, "imaginary_modes_counted_as_real_per_cm": ["30i"]}}, "mechanism": "associative: the centre takes a new group, and the bond breaks afterwards", "lowest_path_found": [{"point": "the reactants' complex", "molecules": "Si₄H₈O₁₂ + F⁻ + 2 H₃O⁺ + 2 H₂O", "free_energy_at_25_C_kJ_per_mol": {"ωB97M-V": 11.9, "PBE0-D3(BJ)": 1.9, "r²SCAN-D4": 1.2, "LC-ωPBE-D3(BJ)": 11.8, "ωB97M-V in C-PCM": 11.7}, "energy_without_thermal_terms_by_ωB97M-V_kJ_per_mol": -70.0, "centre": "Si9", "centre's_charge": 1.98, "centre's_neighbours": [{"atoms": "Si9–O12", "group": "O(Si), which leaves", "length_ang": 1.626, "bond_order": 0.71, "charge": -1.01, "hydrogen_bonds_accepted": 0}, {"atoms": "Si9–O8", "group": "O(Si)", "length_ang": 1.617, "bond_order": 0.72, "charge": -1.01, "hydrogen_bonds_accepted": 0, "angle_from_the_leaving_atom": 110}, {"atoms": "Si9–O10", "group": "OH", "length_ang": 1.64, "bond_order": 0.73, "charge": -0.88, "hydrogen_bonds_accepted": 1, "angle_from_the_leaving_atom": 108}, {"atoms": "Si9–O11", "group": "OH", "length_ang": 1.623, "bond_order": 0.78, "charge": -0.9, "hydrogen_bonds_accepted": 0, "angle_from_the_leaving_atom": 112}]}, {"point": "saddle 1", "what": "Between the two ends of its descents, Si9–F17 forms and H35 moves from O19 to O10.", "unstable_mode_per_cm": "187i", "that_mode_mostly_changes": ["Si9–F17"], "free_energy_at_25_C_kJ_per_mol": {"ωB97M-V": 43.4, "PBE0-D3(BJ)": 45.6, "r²SCAN-D4": 39.9, "LC-ωPBE-D3(BJ)": 48.2, "ωB97M-V in C-PCM": 46.4}, "energy_without_thermal_terms_by_ωB97M-V_kJ_per_mol": -34.1, "centre": "Si9", "centre's_charge": 1.93, "centre's_neighbours": [{"atoms": "Si9–O12", "group": "O(Si), which leaves", "length_ang": 1.634, "bond_order": 0.69, "charge": -1.01, "hydrogen_bonds_accepted": 0}, {"atoms": "Si9–O8", "group": "O(Si)", "length_ang": 1.641, "bond_order": 0.69, "charge": -1.02, "hydrogen_bonds_accepted": 0, "angle_from_the_leaving_atom": 114}, {"atoms": "Si9–O10", "group": "OH", "length_ang": 1.708, "bond_order": 0.6, "charge": -0.86, "hydrogen_bonds_accepted": 1, "angle_from_the_leaving_atom": 97}, {"atoms": "Si9–O11", "group": "OH", "length_ang": 1.638, "bond_order": 0.78, "charge": -0.9, "hydrogen_bonds_accepted": 0, "angle_from_the_leaving_atom": 120}, {"atoms": "Si9–F17", "group": "F", "length_ang": 2.143, "bond_order": 0.23, "charge": -0.61, "hydrogen_bonds_accepted": 1, "angle_from_the_leaving_atom": 85}], "other_changing_bonds": [{"atoms": "O10–H35", "length_ang": 1.511, "bond_order": 0.2}, {"atoms": "O19–H35", "length_ang": 1.037, "bond_order": 0.63}]}, {"point": "intermediate 1", "what": "an adduct", "molecules": "Si₄H₉O₁₂F + H₃O⁺ + 3 H₂O", "free_energy_at_25_C_kJ_per_mol": {"ωB97M-V": 21.3, "PBE0-D3(BJ)": 23.8, "r²SCAN-D4": 20.2, "LC-ωPBE-D3(BJ)": 27.1, "ωB97M-V in C-PCM": 22.0}, "energy_without_thermal_terms_by_ωB97M-V_kJ_per_mol": -65.9, "centre": "Si9", "centre's_charge": 1.95, "centre's_neighbours": [{"atoms": "Si9–O12", "group": "O(Si), which leaves", "length_ang": 1.648, "bond_order": 0.67, "charge": -1.01, "hydrogen_bonds_accepted": 0}, {"atoms": "Si9–O8", "group": "O(Si)", "length_ang": 1.646, "bond_order": 0.68, "charge": -1.01, "hydrogen_bonds_accepted": 0, "angle_from_the_leaving_atom": 115}, {"atoms": "Si9–O10", "group": "OH₂", "length_ang": 1.912, "bond_order": 0.38, "charge": -0.7, "hydrogen_bonds_accepted": 0, "angle_from_the_leaving_atom": 91}, {"atoms": "Si9–O11", "group": "OH", "length_ang": 1.646, "bond_order": 0.76, "charge": -0.9, "hydrogen_bonds_accepted": 0, "angle_from_the_leaving_atom": 120}, {"atoms": "Si9–F17", "group": "F", "length_ang": 1.725, "bond_order": 0.48, "charge": -0.59, "hydrogen_bonds_accepted": 1, "angle_from_the_leaving_atom": 93}]}, {"point": "saddle 2", "what": "Between the two ends of its descents, H26 moves from O10 to O18.", "unstable_mode_per_cm": "425i", "that_mode_mostly_changes": ["O10–H26", "O18–H26"], "free_energy_at_25_C_kJ_per_mol": {"ωB97M-V": 28.5, "PBE0-D3(BJ)": 27.3, "r²SCAN-D4": 20.3, "LC-ωPBE-D3(BJ)": 29.2, "ωB97M-V in C-PCM": 27.7}, "energy_without_thermal_terms_by_ωB97M-V_kJ_per_mol": -43.6, "note": "By ωB97M-V, with the thermal terms, it lies under a neighbouring minimum, and so is no barrier from that side.", "centre": "Si9", "centre's_charge": 1.94, "centre's_neighbours": [{"atoms": "Si9–O12", "group": "O(Si), which leaves", "length_ang": 1.694, "bond_order": 0.58, "charge": -1.03, "hydrogen_bonds_accepted": 0}, {"atoms": "Si9–O8", "group": "O(Si)", "length_ang": 1.659, "bond_order": 0.66, "charge": -1.01, "hydrogen_bonds_accepted": 0, "angle_from_the_leaving_atom": 95}, {"atoms": "Si9–O10", "group": "OH", "length_ang": 1.726, "bond_order": 0.58, "charge": -0.75, "hydrogen_bonds_accepted": 1, "angle_from_the_leaving_atom": 88}, {"atoms": "Si9–O11", "group": "OH", "length_ang": 1.677, "bond_order": 0.7, "charge": -0.87, "hydrogen_bonds_accepted": 1, "angle_from_the_leaving_atom": 92}, {"atoms": "Si9–F17", "group": "F", "length_ang": 1.743, "bond_order": 0.47, "charge": -0.62, "hydrogen_bonds_accepted": 1, "angle_from_the_leaving_atom": 173}], "other_changing_bonds": [{"atoms": "O10–H26", "length_ang": 1.209, "bond_order": 0.41}, {"atoms": "O18–H26", "length_ang": 1.205, "bond_order": 0.42}]}, {"point": "intermediate 2", "what": "an adduct", "molecules": "Si₄H₈O₁₂F⁻ + 2 H₃O⁺ + 2 H₂O", "free_energy_at_25_C_kJ_per_mol": {"ωB97M-V": 30.3, "PBE0-D3(BJ)": 29.0, "r²SCAN-D4": 26.0, "LC-ωPBE-D3(BJ)": 32.0, "ωB97M-V in C-PCM": 33.3}, "energy_without_thermal_terms_by_ωB97M-V_kJ_per_mol": -52.7, "centre": "Si9", "centre's_charge": 1.94, "centre's_neighbours": [{"atoms": "Si9–O12", "group": "O(Si), which leaves", "length_ang": 1.724, "bond_order": 0.54, "charge": -1.03, "hydrogen_bonds_accepted": 0}, {"atoms": "Si9–O8", "group": "O(Si)", "length_ang": 1.662, "bond_order": 0.66, "charge": -1.02, "hydrogen_bonds_accepted": 0, "angle_from_the_leaving_atom": 96}, {"atoms": "Si9–O10", "group": "OH", "length_ang": 1.696, "bond_order": 0.65, "charge": -0.84, "hydrogen_bonds_accepted": 1, "angle_from_the_leaving_atom": 89}, {"atoms": "Si9–O11", "group": "OH", "length_ang": 1.704, "bond_order": 0.64, "charge": -0.84, "hydrogen_bonds_accepted": 1, "angle_from_the_leaving_atom": 89}, {"atoms": "Si9–F17", "group": "F", "length_ang": 1.726, "bond_order": 0.49, "charge": -0.66, "hydrogen_bonds_accepted": 0, "angle_from_the_leaving_atom": 173}]}, {"point": "saddle 3", "what": "Between the two ends of its descents, H33 moves from O21 to O12.", "unstable_mode_per_cm": "432i", "that_mode_mostly_changes": ["O12–H33", "O21–H33"], "free_energy_at_25_C_kJ_per_mol": {"ωB97M-V": 45.3, "PBE0-D3(BJ)": 45.7, "r²SCAN-D4": 39.1, "LC-ωPBE-D3(BJ)": 48.3, "ωB97M-V in C-PCM": 52.5}, "energy_without_thermal_terms_by_ωB97M-V_kJ_per_mol": -34.5, "centre": "Si9", "centre's_charge": 1.92, "centre's_neighbours": [{"atoms": "Si9–O12", "group": "O(Si), which leaves", "length_ang": 1.847, "bond_order": 0.43, "charge": -0.94, "hydrogen_bonds_accepted": 1}, {"atoms": "Si9–O8", "group": "O(Si)", "length_ang": 1.656, "bond_order": 0.66, "charge": -1.01, "hydrogen_bonds_accepted": 0, "angle_from_the_leaving_atom": 91}, {"atoms": "Si9–O10", "group": "OH", "length_ang": 1.679, "bond_order": 0.67, "charge": -0.87, "hydrogen_bonds_accepted": 2, "angle_from_the_leaving_atom": 89}, {"atoms": "Si9–O11", "group": "OH", "length_ang": 1.657, "bond_order": 0.75, "charge": -0.9, "hydrogen_bonds_accepted": 0, "angle_from_the_leaving_atom": 87}, {"atoms": "Si9–F17", "group": "F", "length_ang": 1.732, "bond_order": 0.48, "charge": -0.61, "hydrogen_bonds_accepted": 1, "angle_from_the_leaving_atom": 178}], "other_changing_bonds": [{"atoms": "O12–H33", "length_ang": 1.26, "bond_order": 0.36}, {"atoms": "O21–H33", "length_ang": 1.166, "bond_order": 0.46}]}, {"point": "intermediate 3", "what": "an adduct", "molecules": "Si₄H₉O₁₂F + H₃O⁺ + 3 H₂O", "free_energy_at_25_C_kJ_per_mol": {"ωB97M-V": 33.8, "PBE0-D3(BJ)": 37.6, "r²SCAN-D4": 33.6, "LC-ωPBE-D3(BJ)": 39.5, "ωB97M-V in C-PCM": 35.7}, "energy_without_thermal_terms_by_ωB97M-V_kJ_per_mol": -44.7, "centre": "Si9", "centre's_charge": 1.94, "centre's_neighbours": [{"atoms": "Si9–O12", "group": "OH(Si), which leaves", "length_ang": 1.967, "bond_order": 0.34, "charge": -0.85, "hydrogen_bonds_accepted": 0}, {"atoms": "Si9–O8", "group": "O(Si)", "length_ang": 1.639, "bond_order": 0.68, "charge": -1.01, "hydrogen_bonds_accepted": 0, "angle_from_the_leaving_atom": 89}, {"atoms": "Si9–O10", "group": "OH", "length_ang": 1.646, "bond_order": 0.76, "charge": -0.9, "hydrogen_bonds_accepted": 0, "angle_from_the_leaving_atom": 84}, {"atoms": "Si9–O11", "group": "OH", "length_ang": 1.667, "bond_order": 0.69, "charge": -0.87, "hydrogen_bonds_accepted": 2, "angle_from_the_leaving_atom": 86}, {"atoms": "Si9–F17", "group": "F", "length_ang": 1.699, "bond_order": 0.51, "charge": -0.6, "hydrogen_bonds_accepted": 1, "angle_from_the_leaving_atom": 177}]}, {"point": "saddle 4", "what": "Between the two ends of its descents, Si9–O12 breaks.", "unstable_mode_per_cm": "92i", "that_mode_mostly_changes": ["Si9–O12"], "free_energy_at_25_C_kJ_per_mol": {"ωB97M-V": 28.8, "PBE0-D3(BJ)": 35.6, "r²SCAN-D4": 32.3, "LC-ωPBE-D3(BJ)": 36.0, "ωB97M-V in C-PCM": 27.2}, "energy_without_thermal_terms_by_ωB97M-V_kJ_per_mol": -47.0, "note": "By ωB97M-V, with the thermal terms, it lies under a neighbouring minimum, and so is no barrier from that side.", "centre": "Si9", "centre's_charge": 1.96, "centre's_neighbours": [{"atoms": "Si9–O12", "group": "OH(Si), which leaves", "length_ang": 2.188, "bond_order": 0.23, "charge": -0.86, "hydrogen_bonds_accepted": 0}, {"atoms": "Si9–O8", "group": "O(Si)", "length_ang": 1.626, "bond_order": 0.71, "charge": -1.01, "hydrogen_bonds_accepted": 0, "angle_from_the_leaving_atom": 85}, {"atoms": "Si9–O10", "group": "OH", "length_ang": 1.655, "bond_order": 0.7, "charge": -0.87, "hydrogen_bonds_accepted": 1, "angle_from_the_leaving_atom": 80}, {"atoms": "Si9–O11", "group": "OH", "length_ang": 1.635, "bond_order": 0.77, "charge": -0.9, "hydrogen_bonds_accepted": 0, "angle_from_the_leaving_atom": 81}, {"atoms": "Si9–F17", "group": "F", "length_ang": 1.665, "bond_order": 0.55, "charge": -0.59, "hydrogen_bonds_accepted": 1, "angle_from_the_leaving_atom": 177}]}, {"point": "the products' complex", "molecules": "Si₄H₉O₁₂F + H₃O⁺ + 3 H₂O", "free_energy_at_25_C_kJ_per_mol": {"ωB97M-V": -4.3, "PBE0-D3(BJ)": -11.0, "r²SCAN-D4": -10.2, "LC-ωPBE-D3(BJ)": -1.6, "ωB97M-V in C-PCM": -7.1}, "energy_without_thermal_terms_by_ωB97M-V_kJ_per_mol": -72.0, "centre": "Si9", "centre's_charge": 2.01, "centre's_neighbours": [{"atoms": "Si9–O12", "group": "OH(Si), which leaves", "length_ang": 4.562, "bond_order": 0, "charge": -0.88, "hydrogen_bonds_accepted": 1}, {"atoms": "Si9–O8", "group": "O(Si)", "length_ang": 1.615, "bond_order": 0.72, "charge": -1.02, "hydrogen_bonds_accepted": 0}, {"atoms": "Si9–O10", "group": "OH", "length_ang": 1.624, "bond_order": 0.75, "charge": -0.89, "hydrogen_bonds_accepted": 1}, {"atoms": "Si9–O11", "group": "OH", "length_ang": 1.613, "bond_order": 0.81, "charge": -0.92, "hydrogen_bonds_accepted": 0}, {"atoms": "Si9–F17", "group": "F", "length_ang": 1.603, "bond_order": 0.63, "charge": -0.58, "hydrogen_bonds_accepted": 0}]}], "barrier": {"at_25_C_kJ_per_mol": {"ωB97M-V": 45.3, "PBE0-D3(BJ)": 45.7, "r²SCAN-D4": 39.9, "LC-ωPBE-D3(BJ)": 48.3, "ωB97M-V in C-PCM": 52.5}, "range_over_the_methods_kJ_per_mol": 12.6, "that_range_as_percent_of_ωB97M-V's_barrier": 28, "by_ωB97M-V_it_runs": "from the separate reactants to saddle 3", "its_parts_by_ωB97M-V_kJ_per_mol": {"energy_in_a_vacuum": -94.1, "the_continuum": 59.6, "zero_point_energy": 17.0, "thermal_enthalpy": -4.1, "minus_T_times_entropy": 66.9}, "the_same_rise_by_the_structures'_B3LYP-D4_kJ_per_mol": 41.5}, "rates": [{"celsius": 25, "barrier_by_ωB97M-V_kJ_per_mol": 45.3, "log10_of_the_rate_per_second_with_1_mol_per_L_of_etchant_with_its_parts_together": {"ωB97M-V": 4.9, "PBE0-D3(BJ)": 4.8, "r²SCAN-D4": 5.8, "LC-ωPBE-D3(BJ)": 4.3, "ωB97M-V in C-PCM": 3.6}}, {"celsius": 80, "barrier_by_ωB97M-V_kJ_per_mol": 57.7, "log10_of_the_rate_per_second_with_1_mol_per_L_of_etchant_with_its_parts_together": {"ωB97M-V": 4.3, "PBE0-D3(BJ)": 4.3, "r²SCAN-D4": 5.2, "LC-ωPBE-D3(BJ)": 3.9, "ωB97M-V in C-PCM": 3.3}}], "another_path": {"mechanism": "associative: the centre takes a new group, and the bond breaks afterwards", "points": ["the reactants' complex", "saddle 1", "intermediate 1", "saddle 2", "intermediate 2", {"point": "saddle 5", "what": "Between the two ends of its descents, Si9–O12 breaks and H33 moves from O21 to O12.", "unstable_mode_per_cm": "384i", "that_mode_mostly_changes": ["O12–H33", "O21–H33"], "free_energy_at_25_C_kJ_per_mol": {"ωB97M-V": 47.0, "PBE0-D3(BJ)": 46.7, "r²SCAN-D4": 40.6, "LC-ωPBE-D3(BJ)": 49.7, "ωB97M-V in C-PCM": 57.3}, "energy_without_thermal_terms_by_ωB97M-V_kJ_per_mol": -32.5, "centre": "Si9", "centre's_charge": 1.92, "centre's_neighbours": [{"atoms": "Si9–O12", "group": "O(Si), which leaves", "length_ang": 1.878, "bond_order": 0.42, "charge": -0.94, "hydrogen_bonds_accepted": 1}, {"atoms": "Si9–O8", "group": "O(Si)", "length_ang": 1.657, "bond_order": 0.66, "charge": -1.01, "hydrogen_bonds_accepted": 0, "angle_from_the_leaving_atom": 90}, {"atoms": "Si9–O10", "group": "OH", "length_ang": 1.678, "bond_order": 0.67, "charge": -0.87, "hydrogen_bonds_accepted": 2, "angle_from_the_leaving_atom": 89}, {"atoms": "Si9–O11", "group": "OH", "length_ang": 1.655, "bond_order": 0.75, "charge": -0.9, "hydrogen_bonds_accepted": 0, "angle_from_the_leaving_atom": 89}, {"atoms": "Si9–F17", "group": "F", "length_ang": 1.713, "bond_order": 0.49, "charge": -0.6, "hydrogen_bonds_accepted": 1, "angle_from_the_leaving_atom": 178}], "other_changing_bonds": [{"atoms": "O12–H33", "length_ang": 1.279, "bond_order": 0.35}, {"atoms": "O21–H33", "length_ang": 1.152, "bond_order": 0.48}]}, "the products' complex"], "barrier_at_25_C_kJ_per_mol": {"ωB97M-V": 47.0, "PBE0-D3(BJ)": 46.7, "r²SCAN-D4": 40.6, "LC-ωPBE-D3(BJ)": 49.7, "ωB97M-V in C-PCM": 57.3}}, "net_reaction": {"about": "That bond's reaction with the neutral reagent, between separate molecules in the continuum with no explicit water, each at 1 mol/L but for water, which is pure. Against eight measured equilibria, ωB97M-V's net reactions are 28 kJ/mol (109%) too favourable for the four in which HF replaces a borate's OH, and 6 (47%) off on average for the rest. Against the NBS tables (Wagman et al., J. Phys. Chem. Ref. Data 11, Suppl. 2, 1982), ωB97M-V in SMD hydrates a lone HF 14 kJ/mol (43%) too weakly, and a water 4 kJ/mol (16%) too strongly, which by itself makes the side with HF too high.", "smiles": "F + O[Si]1(O)O[Si](O)(O)O[Si](O)(O)O[Si](O)(O)O1 >> O[Si](O)(O)O[Si](O)(O)O[Si](O)(O)O[Si](O)(O)F", "free_energy_at_25_C_kJ_per_mol": {"ωB97M-V": -14.3, "PBE0-D3(BJ)": -16.8, "r²SCAN-D4": -22.0, "LC-ωPBE-D3(BJ)": -10.8, "CCSD(T)": -14.7, "ωB97M-V in C-PCM": -13.0}, "energy_without_thermal_terms_by_ωB97M-V_kJ_per_mol": -54.1}, "other_saddles_or_held_points": {"about": "These are the structures' own B3LYP-D4 energies, with no thermal terms, above the reactants' complex. None is on the paths above.", "list": [{"between": ["the products' complex", "intermediate 1"], "is_a_saddle": true, "energy_kJ_per_mol": 73.9, "changing_bonds_ang": ["Si–O 1.83", "O–H 1.90", "O–H 1.39", "O–H 1.09"]}]}, "starts_in_the_search": 10217, "series": ["Rings of O and Si(OH)₂, in which what changes is the ring's size", "Si(OH)₂–O in the ring Si(OH)₂O(Si(OH)₂O)₃ with each etchant"], "structures_ang": {"the separate cluster": ["O -1.624 3.190 -0.318", "Si -1.200 1.639 -0.131", "O -2.558 0.746 0.064", "O -0.313 1.378 1.206", "Si 0.744 0.370 1.949", "O 0.744 0.595 3.554", "O 2.270 0.676 1.484", "O 0.301 -1.152 1.548", "Si -0.327 -2.067 0.347", "O 0.066 -3.630 0.513", "O -1.952 -2.040 0.380", "O 0.244 -1.449 -1.058", "Si 0.665 -0.096 -1.854", "O 2.193 0.225 -1.349", "O 0.527 -0.235 -3.463", "O -0.345 1.110 -1.422", "H -0.971 3.853 -0.590", "H -3.277 0.826 -0.582", "H -0.074 0.477 4.060", "H 2.463 0.553 0.531", "H 0.997 -3.896 0.552", "H -2.369 -1.156 0.315", "H 2.697 0.932 -1.783", "H 1.099 -0.848 -3.950"], "the reactants' complex": ["O 1.530 2.533 -3.236", "Si 0.779 1.446 -2.295", "O 0.407 0.061 -3.105", "O 1.680 0.934 -1.058", "Si 2.078 0.795 0.514", "O 3.090 1.973 0.997", "O 2.778 -0.653 0.761", "O 0.742 0.978 1.415", "Si -0.840 0.888 1.733", "O -1.352 -0.670 1.741", "O -1.020 1.548 3.205", "O -1.680 1.692 0.597", "Si -1.946 2.177 -0.925", "O -2.997 1.068 -1.523", "O -2.507 3.698 -1.007", "O -0.559 2.190 -1.766", "F 1.381 -2.671 -0.108", "O 0.324 -2.656 2.134", "O 2.306 -1.610 3.359", "O -2.485 -1.450 -0.560", "O -0.297 -2.133 -1.790", "H 2.366 2.303 -3.670", "H -0.033 0.112 -3.969", "H 3.988 2.010 0.635", "H 2.325 -1.449 0.367", "H -1.840 -1.001 0.936", "H -1.884 1.514 3.644", "H -3.330 1.156 -2.430", "H -3.361 3.922 -0.608", "H -0.355 -1.913 2.065", "H 0.435 -2.352 -1.071", "H 0.732 -2.737 1.190", "H 1.093 -2.294 2.718", "H 2.717 -1.243 2.544", "H 2.956 -2.228 3.728", "H -3.216 -2.089 -0.553", "H -2.829 -0.625 -0.981", "H -0.012 -1.326 -2.312", "H -1.164 -1.897 -1.317"], "saddle 1": ["O 1.231 1.315 2.659", "Si 0.687 1.852 1.196", "O 0.645 3.472 1.109", "O 1.690 1.190 0.122", "Si 2.254 0.185 -1.016", "O 3.522 -0.690 -0.484", "O 2.762 1.182 -2.214", "O 1.068 -0.749 -1.604", "Si -0.131 -1.758 -1.115", "O -1.111 -1.661 -2.511", "O 0.067 -3.384 -1.132", "O -1.188 -1.062 -0.081", "Si -1.932 0.229 0.533", "O -2.884 -0.157 1.781", "O -2.871 0.852 -0.669", "O -0.832 1.353 0.956", "F 1.134 -1.957 0.603", "O 0.293 2.325 -3.117", "O -1.714 0.741 -3.060", "O 0.869 -1.331 2.907", "O -1.616 -1.601 3.720", "H 0.925 1.763 3.464", "H 1.461 3.983 1.225", "H 3.278 -1.441 0.084", "H -0.875 1.342 -3.085", "H -0.838 -2.200 -3.269", "H 0.641 -3.717 -0.425", "H -2.490 -0.662 2.534", "H -3.463 1.599 -0.482", "H 0.948 -1.640 1.888", "H 3.245 0.806 -2.966", "H 1.188 1.970 -2.923", "H 0.369 2.770 -3.975", "H -2.221 0.946 -2.222", "H -1.433 -0.251 -2.948", "H -0.080 -1.464 3.227", "H 1.048 -0.348 2.921", "H -1.733 -1.278 4.630", "H -1.912 -2.527 3.737"], "intermediate 1": ["O 1.898 0.640 2.445", "Si 1.343 1.249 1.022", "O 1.754 2.808 0.893", "O 1.945 0.390 -0.220", "Si 1.727 -0.239 -1.711", "O 3.122 -0.857 -2.279", "O 1.112 0.933 -2.673", "O 0.687 -1.472 -1.666", "Si -0.539 -2.157 -0.807", "O -1.622 -1.880 -2.358", "O -1.005 -3.729 -0.959", "O -1.466 -1.097 0.048", "Si -1.678 0.353 0.709", "O -2.515 0.253 2.115", "O -2.479 1.248 -0.404", "O -0.263 1.033 1.103", "F 0.477 -2.519 0.541", "O 1.600 3.454 -1.758", "O -1.646 0.610 -3.021", "O 0.856 -1.743 3.016", "O -1.358 -1.306 4.078", "H 2.832 0.746 2.685", "H 1.744 3.180 -0.025", "H 3.845 -0.258 -2.518", "H -0.686 0.827 -2.995", "H -2.530 -2.223 -2.312", "H -0.660 -4.321 -0.275", "H -3.465 0.055 2.081", "H -2.732 2.161 -0.198", "H 0.682 -2.107 2.105", "H 1.291 1.875 -2.423", "H 0.886 4.079 -1.967", "H 2.402 3.851 -2.138", "H -2.008 1.001 -2.197", "H -1.673 -0.907 -2.675", "H -0.082 -1.560 3.483", "H 1.304 -0.854 2.882", "H -1.840 -0.704 3.462", "H -1.260 -0.813 4.909"], "saddle 2": ["O 2.951 0.986 -0.837", "Si 2.049 0.287 -2.019", "O 2.663 0.523 -3.504", "O 0.554 0.913 -2.059", "Si -0.747 1.528 -1.309", "O -0.386 3.019 -0.693", "O -1.879 1.614 -2.479", "O -1.232 0.705 -0.022", "Si -1.201 -0.677 0.896", "O -2.397 -1.873 0.556", "O -0.117 -0.762 2.173", "O -0.146 -1.522 -0.125", "Si 1.108 -2.307 -0.693", "O 2.089 -3.006 0.408", "O 0.469 -3.531 -1.588", "O 1.993 -1.288 -1.626", "F -2.388 0.017 1.966", "O -2.150 -3.701 -1.001", "O 1.974 1.012 1.819", "O 0.446 3.021 1.818", "O -1.642 2.359 3.148", "H 3.249 1.901 -0.952", "H 3.562 0.221 -3.704", "H -0.071 3.721 -1.283", "H -2.758 1.957 -2.257", "H -2.283 -2.783 -0.232", "H 1.336 0.266 1.918", "H 2.705 -2.452 0.912", "H 1.019 -4.258 -1.916", "H -1.200 -3.732 -1.305", "H 0.144 3.113 0.866", "H -2.692 -3.540 -1.793", "H 2.348 0.934 0.915", "H -0.455 -0.423 3.016", "H 1.103 2.202 1.836", "H -0.391 2.770 2.363", "H -3.271 -1.796 0.969", "H -2.338 3.032 3.086", "H -2.018 1.551 2.733"], "intermediate 2": ["O -3.670 0.293 -2.227", "Si -2.304 -0.271 -1.553", "O -1.933 -1.673 -2.328", "O -2.491 -0.521 0.038", "Si -1.894 -0.252 1.539", "O -2.941 -0.859 2.640", "O -1.848 1.361 1.720", "O -0.456 -0.962 1.719", "Si 1.103 -1.116 1.166", "O 1.439 -2.388 0.094", "O 2.251 -0.030 1.801", "O 0.913 -0.068 -0.191", "Si 0.476 1.007 -1.255", "O 1.509 0.979 -2.534", "O 0.516 2.490 -0.531", "O -1.040 0.720 -1.807", "F 1.481 -2.188 2.465", "O -0.220 2.568 3.583", "O 1.963 -1.419 -3.802", "O 1.686 2.436 1.815", "O 0.496 -2.766 -2.228", "H -4.172 0.997 -1.789", "H -2.609 -2.365 -2.413", "H -3.007 -1.820 2.744", "H 1.915 -0.522 -3.395", "H 1.103 -2.249 -2.892", "H 1.968 1.433 1.824", "H 1.439 1.667 -3.216", "H 0.333 3.304 -1.023", "H 1.237 2.586 0.925", "H -1.312 1.766 2.439", "H 2.642 -0.321 2.640", "H -0.032 2.071 4.397", "H -0.492 3.454 3.874", "H 1.638 -3.229 0.532", "H 0.974 2.542 2.530", "H 2.896 -1.684 -3.746", "H 0.867 -2.596 -1.276", "H -0.423 -2.373 -2.280"], "saddle 3": ["O -0.104 4.251 0.202", "Si -0.637 2.723 0.036", "O -2.031 2.722 -0.798", "O 0.456 1.788 -0.727", "Si 1.406 0.544 -1.101", "O 2.949 0.795 -0.594", "O 1.283 0.414 -2.735", "O 0.955 -0.835 -0.409", "Si 0.207 -1.578 0.868", "O -1.442 -1.296 1.005", "O 1.110 -2.442 1.956", "O 0.513 -0.102 1.937", "Si -0.471 1.016 2.644", "O -1.802 0.303 3.253", "O 0.325 1.797 3.829", "O -0.840 2.153 1.545", "F -0.085 -2.999 -0.076", "O -0.722 -3.111 -2.691", "O -2.580 0.076 -1.225", "O -1.162 -0.700 -3.241", "O 2.899 0.300 2.062", "H -0.007 4.813 -0.581", "H -2.370 1.825 -1.035", "H 3.442 1.575 -0.895", "H 1.928 -0.124 -3.222", "H -1.993 -2.063 0.782", "H 1.231 -3.372 1.717", "H -2.136 -0.413 2.678", "H 0.560 1.321 4.639", "H -0.443 -3.117 -1.747", "H -0.964 -1.715 -3.050", "H 0.024 -3.483 -3.189", "H 1.753 0.089 2.060", "H -3.514 -0.184 -1.282", "H -2.227 -0.365 -0.418", "H -0.288 -0.226 -3.175", "H -1.752 -0.372 -2.471", "H 3.149 0.493 1.118", "H 3.381 -0.502 2.333"], "intermediate 3": ["O -0.062 4.310 0.131", "Si -0.453 2.737 0.027", "O -1.711 2.683 -0.990", "O 0.814 1.861 -0.510", "Si 1.485 0.519 -1.107", "O 3.080 0.679 -0.788", "O 1.160 0.358 -2.711", "O 0.880 -0.823 -0.457", "Si 0.197 -1.683 0.760", "O 1.161 -2.463 1.843", "O -1.433 -1.410 0.979", "O 0.459 -0.140 1.950", "Si -0.570 1.000 2.614", "O -1.915 0.254 3.125", "O 0.177 1.758 3.838", "O -0.862 2.123 1.486", "F -0.054 -3.069 -0.190", "O -0.887 -3.208 -2.778", "O -2.571 0.103 -1.171", "O -1.219 -0.745 -3.214", "O 2.953 0.379 2.078", "H 0.685 4.586 0.683", "H -2.129 1.795 -1.111", "H 3.705 0.031 -1.149", "H 1.438 1.051 -3.332", "H 1.358 -3.384 1.613", "H -2.002 -2.167 0.766", "H -2.183 -0.486 2.545", "H 0.348 1.286 4.667", "H -0.535 -3.245 -1.863", "H -1.074 -1.770 -3.072", "H -0.200 -3.601 -3.340", "H 1.468 0.066 2.056", "H -2.247 -0.369 -0.371", "H -3.529 -0.051 -1.203", "H -0.323 -0.310 -3.117", "H -1.791 -0.415 -2.436", "H 3.128 1.190 2.583", "H 3.255 0.571 1.166"], "saddle 4": ["O 2.855 2.280 -0.910", "Si 1.902 1.113 -0.325", "O 2.004 -0.233 -1.272", "O 0.391 1.706 -0.346", "Si -1.187 1.337 -0.159", "O -1.881 2.148 1.057", "O -1.880 1.817 -1.561", "O -1.325 -0.271 0.036", "Si -0.844 -1.657 0.737", "O 0.739 -2.059 0.473", "O -1.642 -2.175 2.066", "O 0.108 -0.370 2.228", "Si 1.719 -0.108 2.507", "O 1.940 0.771 3.853", "O 2.498 -1.504 2.788", "O 2.294 0.672 1.193", "F -1.518 -2.705 -0.369", "O 0.631 -0.442 -3.529", "O -0.440 1.826 -3.889", "O -1.347 -2.006 -3.082", "O -1.735 0.956 3.535", "H 3.808 2.130 -1.011", "H 1.725 -1.052 -0.805", "H -1.877 1.778 1.971", "H -2.844 1.863 -1.640", "H 0.889 -2.910 0.029", "H -2.323 -2.847 1.908", "H 1.822 1.733 3.831", "H 2.300 -2.225 2.168", "H -1.425 -2.303 -2.154", "H -0.145 -1.089 -3.331", "H 0.220 0.499 -3.700", "H 1.189 -0.370 -2.697", "H -0.988 1.937 -3.076", "H 0.205 2.551 -3.873", "H -1.308 -2.817 -3.612", "H -0.565 0.068 2.828", "H -1.453 1.499 4.288", "H -2.509 0.455 3.843"], "the products' complex": ["O -0.057 2.605 1.034", "Si -0.756 1.179 1.466", "O -1.563 1.291 2.874", "O 0.461 0.131 1.538", "Si 1.624 -0.963 1.260", "O 3.077 -0.419 1.783", "O 1.285 -2.357 2.004", "O 1.806 -1.138 -0.344", "Si 1.296 -0.951 -1.865", "O 0.994 0.623 -2.124", "O 0.073 -1.921 -2.270", "O -3.122 0.186 -1.819", "Si -2.777 -0.404 -0.337", "O -4.179 -0.610 0.465", "O -1.937 -1.794 -0.503", "O -1.847 0.731 0.360", "F 2.521 -1.393 -2.801", "O 1.925 2.579 -0.714", "O 4.030 1.800 0.438", "O -1.265 -3.211 1.661", "O -1.140 1.386 -3.350", "H -0.591 3.415 1.005", "H -1.094 1.560 3.679", "H 3.251 -0.367 2.736", "H 0.365 -2.718 1.931", "H 0.162 0.930 -2.628", "H -0.713 -1.949 -1.663", "H -4.196 -1.059 1.324", "H -1.714 -2.347 0.297", "H -1.243 2.350 -3.323", "H -3.734 -0.296 -2.396", "H 1.215 2.675 -0.012", "H 1.604 1.825 -1.317", "H 4.712 1.539 -0.201", "H 3.800 0.978 0.934", "H -1.351 -4.170 1.535", "H -1.833 -3.002 2.422", "H -1.896 1.026 -2.832", "H 2.804 2.260 -0.247"], "saddle 5": ["O -0.169 4.237 0.258", "Si -0.622 2.689 0.050", "O -1.974 2.636 -0.847", "O 0.560 1.823 -0.664", "Si 1.409 0.528 -1.120", "O 2.976 0.727 -0.657", "O 1.233 0.311 -2.740", "O 0.923 -0.849 -0.458", "Si 0.212 -1.638 0.814", "O -1.432 -1.358 0.992", "O 1.114 -2.570 1.842", "O 0.536 -0.152 1.915", "Si -0.457 0.950 2.632", "O -1.770 0.220 3.262", "O 0.340 1.748 3.807", "O -0.867 2.081 1.538", "F -0.073 -3.030 -0.143", "O -0.776 -3.255 -2.728", "O -2.558 0.000 -1.245", "O -1.157 -0.828 -3.261", "O 2.919 0.310 2.005", "H -0.058 4.813 -0.514", "H -2.301 1.730 -1.069", "H 3.467 1.517 -0.932", "H 1.463 1.028 -3.352", "H -1.988 -2.127 0.787", "H 1.414 -2.132 2.650", "H -2.106 -0.495 2.689", "H 0.606 1.273 4.608", "H -0.473 -3.237 -1.792", "H -0.989 -1.849 -3.084", "H -0.046 -3.644 -3.235", "H 1.790 0.082 2.013", "H -3.500 -0.230 -1.294", "H -2.216 -0.437 -0.432", "H -0.271 -0.375 -3.170", "H -1.744 -0.493 -2.494", "H 3.169 0.466 1.052", "H 3.415 -0.469 2.316"]}, "run_times": ["search by a learned potential (OrbMol-v2) plus a model of solvation (39 atoms): 814 s on 32 vCPUs (AMD EPYC).", "convergence of saddles, with the descents to their ends, by B3LYP-D4 in C-PCM water, in PySCF, 7 runs (39 atoms): 1,132 to 2,483 s each on 16 vCPUs (AMD EPYC, Intel Xeon).", "relaxation of the lowest candidates by B3LYP-D4 in C-PCM water, in PySCF, 7 runs (24 to 39 atoms): 396 to 1,390 s each on 16 vCPUs (AMD EPYC, Intel Xeon).", "vibrations by B3LYP-D4 in C-PCM water, in PySCF, 22 runs (24 to 39 atoms): 601 to 2,384 s each on 32 vCPUs (AMD EPYC, Intel Xeon).", "def2-TZVPD single points in PySCF, in four functionals in SMD water, and in ωB97M-V also in C-PCM and a vacuum, 11 runs (39 atoms): 900 to 2,025 s each on 16 vCPUs (AMD EPYC, Intel Xeon).", "search by a learned potential (OrbMol-v2) plus a model of solvation, 3 runs (15 to 26 atoms): 356 to 412 s each on 16 vCPUs (AMD EPYC, Intel Xeon).", "relaxation of the lowest candidates by B3LYP-D4 in C-PCM water, in PySCF, 2 runs (2 to 15 atoms): 12 to 165 s each on 4 vCPUs (AMD EPYC, Intel Xeon).", "vibrations by B3LYP-D4 in C-PCM water, in PySCF, 2 runs (2 to 15 atoms): 7 to 311 s each on 4 vCPUs (AMD EPYC).", "search by a learned potential (OrbMol-v2) plus a model of solvation (2 atoms): 11 s on 4 vCPUs (AMD EPYC).", "def2-TZVPD single points in PySCF, in four functionals in SMD water, and in ωB97M-V also in C-PCM and a vacuum, 2 runs (24 to 26 atoms): 800 to 920 s each on 8 vCPUs (AMD EPYC).", "def2-TZVPD single points in PySCF, in four functionals in SMD water, and in ωB97M-V also in C-PCM and a vacuum, 2 runs (2 to 15 atoms): 11 to 170 s each on 4 vCPUs (AMD EPYC)."]}